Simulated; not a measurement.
{"formula": "CaPt4Sn2", "space_group": "P4_2/mnm", "property": "Mössbauer parameters", "of": {"nucleus": "119Sn"}, "method": {"name": "r²SCAN", "program": "dft", "known_error": "In our tests its isomer shifts missed 27 measured ones by 0.12 mm/s on average, and its splittings were typically a quarter off, and too large for tin(II)."}, "notes": ["The parameters are for atoms at rest. Velocities are for the γ ray of 23.87 keV. The splitting has the sign of eQVzz, for the excited level's tabulated quadrupole moment Q of −132 mb (Stone, IAEA, INDC(NDS)-0833, 2021).", "The isomer shift is against CaSnO₃ or SnO₂, from the density at the nucleus by a straight line that is fitted to the measured shifts of 27 sites. How well it ranks similar crystals hasn't been tested.", "Spin–orbit coupling is left out, which can move the gradients at and beside Pt and Sn. In our tests it moved some heavy elements' by next to nothing, and Bi's in Bi₂Se₃ by over half."], "structure": {"cell": {"a": 8.023, "c": 4.23}, "sites": [["Ca", "2a", 0, 0, 0], ["Pt", "8i", 0.1597, 0.5849, 0], ["Sn", "4f", 0.2779, 0.2779, 0]], "relaxed_in": "r²SCAN", "starting_structure": "a guess, made by putting other elements into a known structure and scaling its cell"}, "values": {"sites": {"Sn": {"isomer_shift_mm_per_s": 1.54, "quadrupole_splitting_mm_per_s": -1.13, "Vzz_1e21_V_per_m2": 13.6, "asymmetry": 0.1, "Vzz_axis": "at right angles to c"}}}, "ground_state": {"method": "r²SCAN", "program": "dft", "energy_above_hull_meV_per_atom": 165, "magnetic_order": "none"}, "notes_on_the_results": {"notes": ["By Löwdin's projections, Sn's valence shell holds 1.40 s and 2.87 p electrons, of which the p orbital along the axis of Vzz holds 0.91 electrons, and the two across it 0.98 each on average. These counts move charge from anions to cations, so they compare only between sites with like neighbours, and to about 0.03 electron. In our tests an imbalance of under 0.2 electron followed the gradient poorly. In a few test crystals an s electron was worth about +3.6 mm/s of shift, and a p electron −0.4.", "The remaining notes are on the crystal's structure and ground state.", "Another structure of this formula, one built by analogy with a form of CaNi₄Sn₂, in space group I4/mcm, lies 54 meV per atom below the crystal."]}, "run_times": {"this_property": ["r²SCAN single point with electric field gradients (14 atoms, 640 k-points): 26 s on 16 vCPUs (Intel Xeon).", "r²SCAN single point with electric field gradients (14 atoms, 350 k-points): 49 s on 4 vCPUs (Intel Xeon).", "r²SCAN single point (14 atoms, 350 k-points): 79 s on 4 vCPUs (Intel Xeon).", "Together these used 15 vCPU-minutes."]}}